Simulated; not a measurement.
{"what": "the O 1s, Hf 4f and Si 2p XPS lines at a defect", "defect": "interstitial H", "place": "0.8 Å into the amorphous SiO₂ from interface 2, orthorhombic HfO₂(100) over amorphous SiO₂", "stack": "orthorhombic HfO₂(100) on amorphous SiO₂", "model": "The clean cell has 261 atoms and is 11.3 × 11.3 Å in the plane. It repeats 13 Å of orthorhombic HfO₂ and 13 Å of amorphous SiO₂, with no vacuum. The periodic stack has 13 Å of orthorhombic HfO₂(100), at its own lattice, and 13 Å of amorphous SiO₂, with two abrupt interfaces and no hydrogen. The crystal's longest axis is normal to the interfaces, so it is polarised along them, and not across them. The glass was melted and quenched between the crystal's faces, with springs to keep the crystal whole, on the learned potential NEP89, and then annealed on the learned potential PET-MAD, while a restraint kept the layers from polarising along the normal. This one was chosen from 8 that r²SCAN relaxed, by their energies, gaps, built-in fields and odd coordinations. r²SCAN aged it by keeping whichever of 210 local disturbances lowered it, and relaxed its atoms and its period. It is one model of many possible local structures.", "method": "XPS binding energies by ΔSCF in VASP 6.6.1, with plane waves to 420 eV and PAW potentials, in the screened hybrid HSE06, the meta-GGA r²SCAN and the GGA PBEsol, each self-consistent. A binding energy is the total energy with one core electron taken from one atom, less the ground state's, with the atoms held. The valence electrons relax about the hole. The hole is spherical and has no spin, and the other core electrons are frozen, so there are no multiplets, spin–orbit splittings, satellites or widths. The structures were relaxed beforehand in our DFT code's HSE06. The runs have the one k-point (¼, ¼, ¼). The electron leaves the cell, and the hole's periodic images are removed by this study's own solution of Komsa and Pasquarello's model, with the layers' calculated optical permittivities. That leaves a lone hole at its nearest interface, with the thick layer on each side going on for ever, and with any layer of under 8.5 Å between them as it is. No layer has free carriers. The defect has the lowest form that a search found near its site, from starts that were built by rule or proposed by learned potentials. It's named as it was built, and its bonds show what it became. Only a few of the added and near atoms have a hole. Most near ones were picked for a bond to an added atom or for the largest change of their potential in our DFT code, so they aren't typical. Each charge has the spin that a search for lower electronic states found in our DFT code, and keeps it with the hole. Of the charges that stayed at the defect, those given are up to three that HSE06 has lowest as the Fermi level crosses the gap of orthorhombic HfO₂, with the one at its top, and the neutral one of a bare O vacancy. None under −4 was tried, and those over +4 only for some impurities and added protons. The defect's own images are removed by that model too, with static permittivities, and its cell is lined up with the clean stack at the far atoms. The PAW files are H, Hf_sv_GW, O and Si_GW. VASP's warning from BRMIX comes once, as a charged cell's run starts from neutral atoms' densities, and is harmless there. Where mixing didn't settle, a run went on by direct minimisation, and any error from FEXCP is that first try's.", "known_errors": "Against measurements, this study's HSE06 values (r²SCAN's at metals) were off on average by 0.32 eV (28.4%) in 55 shifts of atoms at interfaces or defects (with the right sign in 50 of the 51 of 0.3 eV or more), 0.33 eV (12.1%) in 16 shifts between layers (with the right sign in 16 of the 16 of 0.3 eV or more) and 0.42 eV (42% of a typical shift of 1 eV) in 38 lines counted from another element's or from a metal's Fermi level. Our marks are 25% with nine right signs in ten for each of the first two groups, and 0.5 eV for the third. By those, the first misses. Without GeO₂'s values, whose miss led us to change Ge's PAW file, the first group was 0.29 eV (26.6%) off, and the first misses. 49 more measured values have no calculated one. A measured peak's assignment to a bonding is itself often inferred, and some were measured on another shell, as Ga's and Ge's 3d. Of the shifts in the first two groups, O's 12 were 0.50 eV (32.1%) off; Si's 36 were 0.20 eV (10.8%) off. As a test of the frozen core, HSE06's shifts between gas molecules were set against all-electron ΔSCF in PySCF: O 1s was, on average over 15 shifts, 0.02 eV (1%) off; Hf 4f was, on average over 3 shifts, 0.29 eV (21%) too large; Si 2p was, on average over 5 shifts, 0.26 eV (12%) too large. In r²SCAN, a cell of twice the area moved six shifts in three clean stacks by up to 0.04 eV (4% of a shift of 1 eV), and a 4 × 4 mesh of k-points by up to 0.01. A shift between two layers includes this model's interface dipole. Its error can only be judged from the band offsets, which have the functional's own error too. In our DFT code's HSE06 its barrier for holes from orthorhombic HfO₂ into amorphous SiO₂, as a mean over its interfaces, is 0.52 eV (52%) under the median of 2 laboratories' measurements. Over this study's defects the size checks average 0.02, 0.03 and 0.07 eV at charges 0, ±1 and ±2 (about 9, 3 and 6% of the initial-state changes), though far-reaching forms have none. At ±3 and ±4, where few have one, the correction for the defect's images averages 0.4 eV (25%). No higher charge has one, so those are the least sure. ", "conventions": "A shift is positive where the binding energy is higher, and counts from a layer's mean line in the clean stack: O 1s and Hf 4f from that of the orthorhombic HfO₂ and Si 2p from that of the amorphous SiO₂. A mean line is that of the layer's regular inner atoms, with their mean initial state and the mean screening of up to three of them. A shift's initial-state part is that of the core's Kohn–Sham level in the ground state, and its final-state part is the rest, which comes from how the hole is screened. Each binding energy is calculated as a difference from the same line in a gas, and put on an absolute scale by the measured O 1s at 539.9 eV in H₂O (as given in Huang, J. Chem. Theory Comput., 20, 7990, 2024) and Si 2p at 107.3 eV in SiH₄ (as given in Ozaki, arXiv:1607.05544, 2016). A shift uses no measured value. The valence edge of orthorhombic HfO₂ is its bulk's, at the layer's middle in the clean stack, in each functional's own bands, and a crystal's includes spin–orbit coupling. Its distance from this cell's last filled level is our DFT code's, with r²SCAN's for PBEsol. A measurement from the Fermi level is higher by that level's height over the edge. An IAO charge is an atom's charge in our DFT code's intrinsic atomic orbitals, in HSE06, without the hole. Atoms keep their numbers in the clean stack. A depth counts from the plane that divides two layers, which an interface's own atoms can lie on either side of. Interface 1 is orthorhombic HfO₂(100) under amorphous SiO₂. Interface 2 is orthorhombic HfO₂(100) over amorphous SiO₂. Added atoms follow the last. A change is an atom's binding energy with the defect, less its own in the clean stack. Places in Å count from the defect's centre, with z across the layers. A size check is what a cell of twice the area, relaxed again, would add to a line's initial-state part, going by the potential at that atom in our DFT code's HSE06. The values don't include it.", "mean_lines_of_the_clean_stack": [{"line": "Hf 4f", "layer": "orthorhombic HfO₂", "inner_atoms": 30, "of_which_a_hole_counts_in_the_mean": 3, "shift_eV": "the zero", "Hf 4f binding energy from the valence edge of orthorhombic HfO₂, less that of gaseous HfF₄ from the vacuum, eV": {"HSE06": -11.65, "r²SCAN": -10.83, "PBEsol": -10.56}, "standard_deviation_of_their_initial_state_shifts_in_PBEsol_eV": 0.08, "slope_of_the_layer's_initial_state_shifts_along_z_in_PBEsol_eV_per_nm": 0.03, "part of the line that is screening by the other layers, in the continuum model, eV": 0.06}, {"line": "O 1s", "layer": "orthorhombic HfO₂", "inner_atoms": 46, "of_which_a_hole_counts_in_the_mean": 3, "shift_eV": "the zero", "O 1s binding energy from the valence edge of orthorhombic HfO₂, eV": {"HSE06": 527.34, "r²SCAN": 528.09, "PBEsol": 528.5}, "standard_deviation_of_their_initial_state_shifts_in_PBEsol_eV": 0.2, "slope_of_the_layer's_initial_state_shifts_along_z_in_PBEsol_eV_per_nm": 0.03, "part of the line that is screening by the other layers, in the continuum model, eV": 0.05}, {"line": "Si 2p", "layer": "amorphous SiO₂", "inner_atoms": 22, "of_which_a_hole_counts_in_the_mean": 3, "shift_eV": "the zero", "Si 2p binding energy from the valence edge of orthorhombic HfO₂, eV": {"HSE06": 100.07, "r²SCAN": 100.82, "PBEsol": 100.92}, "standard_deviation_of_their_initial_state_shifts_in_PBEsol_eV": 0.18, "slope_of_the_layer's_initial_state_shifts_along_z_in_PBEsol_eV_per_nm": -0.21, "part of the line that is screening by the other layers, in the continuum model, eV": -0.11}, {"line": "O 1s", "layer": "amorphous SiO₂", "inner_atoms": 40, "of_which_a_hole_counts_in_the_mean": 3, "shift_eV": {"HSE06": 1.78, "r²SCAN": 1.85, "PBEsol": 1.77}, "O 1s binding energy from the valence edge of orthorhombic HfO₂, eV": {"HSE06": 529.12, "r²SCAN": 529.94, "PBEsol": 530.27}, "standard_deviation_of_their_initial_state_shifts_in_PBEsol_eV": 0.16, "slope_of_the_layer's_initial_state_shifts_along_z_in_PBEsol_eV_per_nm": -0.21, "part of the line that is screening by the other layers, in the continuum model, eV": -0.1}], "the_same_atoms_in_the_clean_stack": [{"atom": "O208", "place": "0.9 Å into the amorphous SiO₂ from interface 2", "bonds_angstrom": {"Si151": 1.601, "Hf4": 2.045}, "bond_angles_degrees": [102], "iao_charge": -0.88, "O 1s shift, eV": {"HSE06": -0.46, "r²SCAN": -0.42, "PBEsol": -0.41}, "parts_of_PBEsol's_shift_eV": {"initial_state": -1.08, "final_state": 0.67}}, {"atom": "Hf4", "place": "0.9 Å into the orthorhombic HfO₂ from interface 2", "bonds_angstrom": {"O122": 2.02, "O208": 2.045, "O200": 2.167, "O109": 2.187, "O113": 2.221, "O143": 2.231, "O248": 2.286}, "iao_charge": 1.61, "Hf 4f shift, eV": {"HSE06": 0.1, "r²SCAN": 0.1, "PBEsol": 0.1}, "parts_of_PBEsol's_shift_eV": {"initial_state": -0.03, "final_state": 0.13}}, {"atom": "Si151", "place": "1.7 Å into the amorphous SiO₂ from interface 2", "bonds_angstrom": {"O208": 1.601, "O198": 1.623, "O245": 1.647, "O143": 1.671}, "iao_charge": 1.79, "Si 2p shift, eV": {"HSE06": -0.75, "r²SCAN": -0.77, "PBEsol": -0.75}, "parts_of_PBEsol's_shift_eV": {"initial_state": -0.29, "final_state": -0.46}}], "with_the_defect": [{"charge": "+1", "net_spin_moment_mu_B": 0, "Fermi levels at which our DFT code's HSE06 has it lowest of the charges that stayed at the defect, in eV over the valence edge of orthorhombic HfO₂ where that layer comes nearest, in a gap of 6.03 eV": [0.0, 4.73], "place": "1.4 Å into the amorphous SiO₂ from interface 2", "new_bonds_angstrom": {"O208–H262": 0.96}, "atoms_with_a_hole": [{"atom": "O208", "which": "bonded to the added H", "place": "0.9 Å into the amorphous SiO₂ from interface 2", "bonds_angstrom": {"H262": 0.964, "Si151": 1.672, "Hf4": 2.301}, "bond_angles_degrees": [98, 123, 130], "iao_charge": -0.78, "O 1s shift, eV": {"HSE06": 3.03, "r²SCAN": 3.04, "PBEsol": 2.85}, "parts_of_PBEsol's_shift_eV": {"initial_state": 1.44, "final_state": 1.41}, "change_eV": {"HSE06": 3.48, "r²SCAN": 3.46, "PBEsol": 3.26}, "parts_of_PBEsol's_change_eV": {"initial_state": 2.52, "final_state": 0.74}, "size_check_eV": 0.02}, {"atom": "Hf4", "which": "3.0 Å from the defect's centre", "place": "1.1 Å into the orthorhombic HfO₂ from interface 2", "bonds_angstrom": {"O122": 2.004, "O113": 2.101, "O109": 2.104, "O200": 2.151, "O143": 2.204, "O248": 2.291, "O208": 2.301}, "iao_charge": 1.62, "Hf 4f shift, eV": {"HSE06": 0.74, "r²SCAN": 0.7, "PBEsol": 0.67}, "parts_of_PBEsol's_shift_eV": {"initial_state": 0.56, "final_state": 0.11}, "change_eV": {"HSE06": 0.63, "r²SCAN": 0.61, "PBEsol": 0.56}, "parts_of_PBEsol's_change_eV": {"initial_state": 0.59, "final_state": -0.03}, "size_check_eV": 0.01}, {"atom": "Si151", "which": "2.3 Å from the defect's centre", "place": "1.7 Å into the amorphous SiO₂ from interface 2", "bonds_angstrom": {"O198": 1.603, "O245": 1.627, "O143": 1.643, "O208": 1.672}, "iao_charge": 1.82, "Si 2p shift, eV": {"HSE06": 0.56, "r²SCAN": 0.5, "PBEsol": 0.45}, "parts_of_PBEsol's_shift_eV": {"initial_state": 0.83, "final_state": -0.38}, "change_eV": {"HSE06": 1.31, "r²SCAN": 1.28, "PBEsol": 1.2}, "parts_of_PBEsol's_change_eV": {"initial_state": 1.13, "final_state": 0.07}, "size_check_eV": 0.04}], "near_atoms_angstrom": {"H262": [0.0, 0.0, 0.0], "O208": [-0.45, 0.72, 0.45], "O260": [-0.62, -0.63, -1.95], "Si151": [-1.42, 1.83, -0.35], "O133": [1.82, -0.03, -1.86], "O248": [-1.46, -1.44, 1.72], "O188": [1.25, -2.27, 1.16], "Si160": [-2.21, -0.44, -1.88], "Si161": [0.77, -0.91, -2.72], "O245": [-2.51, 1.02, -1.25], "Hf4": [-1.56, 0.73, 2.47], "O198": [-0.58, 2.62, -1.46], "O122": [0.31, 0.52, 3.14], "O261": [2.81, 0.0, 1.54], "Si170": [-2.81, -1.33, 0.81], "O142": [-2.74, -1.51, -0.78], "O143": [-1.94, 2.41, 1.09]}, "PBEsol's initial-state changes of the near atoms' lines, with no hole, eV": {"O208 1s": 2.52, "O260 1s": 0.76, "Si151 2p": 1.13, "O133 1s": 0.48, "O248 1s": 0.38, "O188 1s": 0.28, "Si160 2p": 0.6, "Si161 2p": 0.5, "O245 1s": 0.71, "Hf4 4f": 0.59, "O198 1s": 0.61, "O122 1s": 0.27, "O261 1s": 0.23, "Si170 2p": 0.31, "O142 1s": 0.45, "O143 1s": 0.57}}, {"charge": "−1", "net_spin_moment_mu_B": 0, "Fermi levels at which our DFT code's HSE06 has it lowest of the charges that stayed at the defect, in eV over the valence edge of orthorhombic HfO₂ where that layer comes nearest, in a gap of 6.03 eV": [4.75, 6.03], "place": "1.1 Å into the orthorhombic HfO₂ from interface 2", "new_bonds_angstrom": {"Hf4–H262": 1.95, "Hf8–H262": 1.96}, "broken_bonds_angstrom": {"Hf8–O227": 3.0}, "atoms_with_a_hole": [{"atom": "O208", "which": "2.6 Å from the defect's centre", "place": "0.9 Å into the amorphous SiO₂ from interface 2", "bonds_angstrom": {"Si151": 1.602, "Hf4": 2.057}, "bond_angles_degrees": [103], "iao_charge": -0.88, "O 1s shift, eV": {"HSE06": -0.73, "r²SCAN": -0.67, "PBEsol": -0.64}, "parts_of_PBEsol's_shift_eV": {"initial_state": -1.25, "final_state": 0.61}, "change_eV": {"HSE06": -0.27, "r²SCAN": -0.25, "PBEsol": -0.23}, "parts_of_PBEsol's_change_eV": {"initial_state": -0.17, "final_state": -0.06}, "size_check_eV": 0.02}, {"atom": "Hf4", "which": "bonded to the added H", "place": "1.0 Å into the orthorhombic HfO₂ from interface 2", "bonds_angstrom": {"H262": 1.954, "O122": 2.023, "O208": 2.057, "O200": 2.199, "O109": 2.233, "O113": 2.27, "O143": 2.316, "O248": 2.35}, "iao_charge": 1.48, "Hf 4f shift, eV": {"HSE06": -0.61, "r²SCAN": -0.57, "PBEsol": -0.53}, "parts_of_PBEsol's_shift_eV": {"initial_state": -0.55, "final_state": 0.02}, "change_eV": {"HSE06": -0.71, "r²SCAN": -0.67, "PBEsol": -0.64}, "parts_of_PBEsol's_change_eV": {"initial_state": -0.52, "final_state": -0.12}, "size_check_eV": 0.01}, {"atom": "Si151", "which": "3.1 Å from the defect's centre", "place": "1.7 Å into the amorphous SiO₂ from interface 2", "bonds_angstrom": {"O208": 1.602, "O198": 1.628, "O245": 1.648, "O143": 1.651}, "iao_charge": 1.78, "Si 2p shift, eV": {"HSE06": -1.09, "r²SCAN": -1.1, "PBEsol": -1.05}, "parts_of_PBEsol's_shift_eV": {"initial_state": -0.59, "final_state": -0.46}, "change_eV": {"HSE06": -0.34, "r²SCAN": -0.33, "PBEsol": -0.3}, "parts_of_PBEsol's_change_eV": {"initial_state": -0.3, "final_state": 0.0}, "size_check_eV": 0.03}], "near_atoms_angstrom": {"H262": [0.0, 0.0, 0.0], "Hf4": [-1.28, -1.47, -0.13], "Hf8": [1.87, -0.53, 0.22], "O122": [0.49, -2.08, 0.64], "O136": [1.76, 1.11, -0.82], "O109": [-1.83, 0.06, 1.4], "O143": [-1.95, 0.25, -1.52], "O93": [1.49, 0.68, 1.89], "O208": [-0.43, -1.56, -2.0], "Hf3": [0.92, 2.55, 0.17], "O114": [-0.55, 2.22, 1.53], "O216": [-0.81, 2.6, -0.97], "Hf19": [-0.38, 0.72, 2.88], "Hf10": [-2.68, 1.59, -0.15], "Si151": [-1.29, -0.49, -2.83], "O87": [-0.27, -1.4, 3.32], "O261": [2.92, -2.06, -0.98]}, "PBEsol's initial-state changes of the near atoms' lines, with no hole, eV": {"Hf4 4f": -0.52, "Hf8 4f": -0.32, "O122 1s": -0.28, "O136 1s": -0.51, "O109 1s": -0.25, "O143 1s": -0.43, "O93 1s": -0.04, "O208 1s": -0.17, "Hf3 4f": -0.25, "O114 1s": -0.3, "O216 1s": -0.23, "Hf19 4f": -0.2, "Hf10 4f": -0.2, "Si151 2p": -0.3, "O87 1s": -0.16, "O261 1s": -0.26}}], "agreement_of_the_functionals_on_the_changes": {"margin": 0.1, "all methods": {"on_each_atom's_sign": {"agree": 6, "disagree": 0}, "on_each_pair's_order": {"agree": 14, "disagree": 0, "too_close_to_tell": 1}}, "r²SCAN against HSE06": {"on_each_atom's_sign": {"agree": 6, "disagree": 0}, "on_each_pair's_order": {"agree": 14, "disagree": 0, "too_close_to_tell": 1}, "mean_difference": 0.0, "mean_absolute_difference_as_percent_of_the_mean_size": 2.1, "mean_absolute_difference_in_changes_between_atoms_as_percent_of_their_mean_size": 1.9}, "PBEsol against HSE06": {"on_each_atom's_sign": {"agree": 6, "disagree": 0}, "on_each_pair's_order": {"agree": 14, "disagree": 0, "too_close_to_tell": 1}, "mean_difference": -0.0417, "mean_absolute_difference_as_percent_of_the_mean_size": 8.2, "mean_absolute_difference_in_changes_between_atoms_as_percent_of_their_mean_size": 7.5}}, "median minutes for one hole on 32 CPUs, with each functional starting from the last one's orbitals": {"PBEsol": 6.8, "r²SCAN": 6.8, "HSE06": 38.7}, "run_times": ["single points of the ground state in VASP, in PBEsol, then r²SCAN, then HSE06, 3 runs (261 to 262 atoms): 4,098 to 5,211 s each on 32 vCPUs (AMD EPYC, Intel Xeon).", "single points with a core hole in VASP, in PBEsol, then r²SCAN, then HSE06, 21 runs (261 to 262 atoms): 2,144 to 7,346 s each on 32 vCPUs (AMD EPYC, Intel Xeon)."]}